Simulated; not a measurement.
{"formula": "Y4SnPSe2", "space_group": "P2/m", "property": "orbital make-up of the electronic states", "method": {"name": "r²SCAN+rVV10, with Löwdin's projections of the states", "program": "our DFT code", "known_error": "In our tests on 61 crystals, our DFT code and VASP agreed within 0.05 eV on a centre and 1 point on a share nine times in ten, but another choice of orbitals often changes a share by 10 to 60% of itself, and typically moves a centre by 0.1 eV, or by 0.3 for an early metal's d and 0.7 for a metal's p."}, "notes": ["Our DFT code projects the states on free atoms' orbitals, made orthogonal by Löwdin's method, and our own script averages over energy, so counts and shares are approximate.", "A shell's centre is the mean energy of the middle 80% of its filled states, over all its element's atoms, and its marks are the means around their 10% and 90% points. Its count includes its share of the bonds, so a formally empty shell has one too.", "Energies are from the Fermi level, and states are counted down to −17 eV. A shell may have gaps between its marks, so its centre is a mean and needn't be a level. Weight in a distant band can pull a mark far out, and the centre too.", "Densities of states are of both spins, and are converged to about 5%, except beside narrow peaks and in dips. Those at the Fermi level are averaged over about 0.1 eV, so beside a steep edge they take in its tail.", "The rest of the states lies in shells that aren't named, such as most elements' outer s, or in no orbital, as between the atoms. Most metals' empty p shells aren't projected on, so their neighbours' counts and shares take in part of that weight.", "The d shell of Y is wide enough to take in part of the neighbours' states, so its weight in the filled states and at the Fermi level can be too high.", "These states are calculated without spin–orbit coupling, which would split Se 4p and Sn 5p."], "structure": {"cell": {"a": 7.177, "b": 4.128, "c": 7.193, "beta": 109.4}, "sites": [["Y", "2m", 0.2372, 0, 0.7362], ["Y", "2n", 0.2467, 0.5, 0.2593], ["Sn", "1a", 0, 0, 0], ["P", "1f", 0, 0.5, 0.5], ["Se", "1e", 0.5, 0.5, 0], ["Se", "1g", 0.5, 0, 0.5]], "relaxed_in": "r²SCAN+rVV10", "starting_structure": "a calculated one from the Alexandria database"}, "values": {"filled_shells": {"Y 4d": {"electrons_per_atom": 2.0, "centre_eV": null, "lower_mark_eV": null, "upper_mark_eV": -0.7}, "Sn 5s": {"electrons_per_atom": 1.3, "centre_eV": -7.57, "lower_mark_eV": -8.0, "upper_mark_eV": -6.0}, "Sn 5p": {"electrons_per_atom": 3.2, "centre_eV": -1.82, "lower_mark_eV": -3.8, "upper_mark_eV": -1.0}, "P 3p": {"electrons_per_atom": 4.0, "centre_eV": -3.22, "lower_mark_eV": -4.2, "upper_mark_eV": -2.3}, "Se 4p": {"electrons_per_atom": 4.7, "centre_eV": -4.69, "lower_mark_eV": -5.6, "upper_mark_eV": -3.4}}, "states_at_the_fermi_level_per_eV_per_atom": 0.25, "mean_states_per_eV_per_atom_in_ranges_from_the_fermi_level": {"−1.5 to 0 eV": 0.29, "−0.3 to 0 eV": 0.25, "0 to 0.3 eV": 0.34, "0 to 1.5 eV": 0.44}, "shares_at_the_fermi_level_percent": {"Y 4d": 77, "Sn 5p": 9, "Se 4p": 6, "P 3p": 3, "the rest": 6}, "states_at_the_fermi_level_per_eV_per_atom_of_its_element": {"Y 4d": 0.39, "Sn 5s": 0.002, "Sn 5p": 0.18, "P 3p": 0.054, "Se 4p": 0.058}}, "ground_state": {"method": "r²SCAN+rVV10", "program": "our DFT code", "energy_above_hull_meV_per_atom": 44, "magnetic_order": "none"}, "notes_on_the_results": {"notes": ["Part of Y 4d lies far down, among the s bands, which pull its lower mark down to −8.8 eV, and can pull its centre too, which comes out at −3.27 eV, so neither is given as a value.", "Within 1.5 eV of the Fermi level the density of states, per eV and atom and averaged over about 0.1 eV, is highest (0.80) at −1.45 eV. It stays above half of that from −2.08 to −1.23 eV, which reaches beyond those 1.5 eV. Within 1.5 eV of the Fermi level it is lowest (0.11) at −0.50 eV."]}, "run_times": {"this_property": ["Our DFT code, r²SCAN+rVV10 single point with density of states (8 atoms, 324 k-points, 1,600-point k-mesh for the density of states): 45 s on 16 vCPUs (AMD EPYC)."]}}